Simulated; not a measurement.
{"formula": "Au2ZnSb", "space_group": "C2/m", "property": "Mössbauer parameters", "of": {"nucleus": "121Sb"}, "method": {"name": "r²SCAN", "program": "dft", "known_error": "In our tests its isomer shifts missed 16 measured ones by 0.5 mm/s on average, and its quadrupole couplings missed 83 measured ones of various elements, three of them Sb's, by 10% in the median."}, "notes": ["The parameters are for atoms at rest. Velocities are for the γ ray of 37.13 keV. The coupling is eQVzz, for the ground level's tabulated quadrupole moment Q of −543 mb (Stone, IAEA, INDC(NDS)-0833, 2021).", "The isomer shift is against InSb, from the density at the nucleus by a straight line that is fitted to the measured shifts of 16 sites. In our tests that line put InSb itself at +0.47 mm/s, and not at zero. How well it ranks similar crystals hasn't been tested.", "Spin–orbit coupling is left out, which can move the gradients at and beside Au and Sb. In our tests it moved some heavy elements' by next to nothing, and Bi's in Bi₂Se₃ by over half."], "structure": {"cell": {"a": 8.011, "b": 3.326, "c": 6.067, "beta": 102.37}, "sites": [["Au", "4i", 0.2611, 0, 0.7935], ["Zn", "2a", 0, 0, 0], ["Sb", "2d", 0, 0.5, 0.5]], "relaxed_in": "r²SCAN", "starting_structure": "a calculated one from the Alexandria database"}, "values": {"sites": {"Sb": {"isomer_shift_mm_per_s": -2.65, "quadrupole_coupling_mm_per_s": 4.02, "Vzz_1e21_V_per_m2": -9.18, "asymmetry": 0.47, "Vzz_axis": "at 16° to its shortest bond (to Au)"}}}, "ground_state": {"method": "r²SCAN", "program": "dft", "energy_above_hull_meV_per_atom": 109, "magnetic_order": "none"}, "notes_on_the_results": {"notes": ["By Löwdin's projections, Sb's valence shell holds 1.88 s and 3.55 p electrons, of which the p orbital along the axis of Vzz holds 1.25 electrons, and the two across it 1.15 each on average. These counts move charge from anions to cations, so they compare only between sites with like neighbours, and to about 0.03 electron. In our tests an imbalance of under 0.2 electron followed the gradient poorly. In a few test crystals an s electron was worth about −19 mm/s of shift, and a p electron +1."]}, "run_times": {"this_property": ["r²SCAN single point with electric field gradients, 2 runs (4 atoms): 23 s (5,408 k-points) and 36 s (13,824 k-points) on 16 vCPUs (AMD EPYC).", "r²SCAN single point (4 atoms, 2,904 k-points): 16 s on 16 vCPUs (AMD EPYC).", "Together these used 20 vCPU-minutes."]}}